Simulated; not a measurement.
{"material": "amorphous In₅₄Sn₄₆ oxide", "family": "amorphous oxide semiconductors", "design": {"base": "Sn", "second": "In", "second_percent": 54, "third": null, "third_percent": 0, "fourth": null, "fourth_percent": 0}, "nominal_atomic_percent": {"In": 19.78, "O": 63.37, "Sn": 16.85}, "method": "One cell of this glass, which learned potentials quenched from the melt and DFT then relaxed. One cell's values scatter about the glass's. Springs kept the hot anions from pairing. So fast a quench leaves more disorder than a real glass has, and the composition may really crystallise or unmix. VASP then calculated the cells in r²SCAN+rVV10 at one k-point, without spin. A cell counts as relaxed if no force is over 0.15 eV/Å. A learned potential proposes how the ions follow a strain or a field, and directions in which it slides are pinned. That can leave one cell's modulus a fifth too high. The moduli are Voigt's averages, an upper bound. Neighbours are counted within 1.32 times the cation's usual distance to its three nearest anions, and their means are over the cations. The mean bond length averages each kind of bond's median. The formation energy is from the elements' crystals and molecules, whose runs had their own cutoff and k-meshes, with no correction. The electrons' responses are plain r²SCAN's. The spectrum is of independent electrons on a finer mesh, with the empty bands raised by HSE06's shift. Tauc's line is fitted where α is 30,000 to 200,000 per cm, and no gap is given where it ends well below the cells' lowest transitions. The index is at 633 nm, from ε∞ in a finite field, with that spectrum's dispersion.", "check_against_measurements": {"summary": "Against measurements on dense films and bulk glasses of oxides and oxynitrides, this method's mean error, and its root-mean-square error in a change, were: density 1% low and 5% (45 cases); Young's modulus 18% low and 21% (29 cases); index 1% high and 3% (34 cases); dielectric constant κ 3% low and 37% (76 cases); Tauc gap 13% low and 23% (31 cases, and 1 with no value). Over amorphous materials of all sorts, they were 1% high and 2% for 50 bond lengths, and 1% high and 13% for 53 coordination numbers. No formation energy or thermal conductivity was compared.", "properties": {"density": {"bar": "met", "least_change_taken_as_resolved": "12%"}, "Young's modulus": {"bar": "missed, with an error in a change of 21% (23% among films), against a bar of 11% and 64% for predicting no change", "least_change_taken_as_resolved": "26%"}, "refractive index": {"bar": "missed, with an error in a change of 4.1% among films, against a bar of 3.5% and 19% for predicting no change", "least_change_taken_as_resolved": "7%"}, "dielectric constant κ": {"bar": "missed, with an error in a change of 37% (45% among films), against a bar of 15% and 90% for predicting no change", "least_change_taken_as_resolved": "57%"}, "mean bond length": {"bar": "missed, with an error in a change of 2.7% among films, against a bar of 2% and 22% for predicting no change", "least_change_taken_as_resolved": "4%"}, "mean coordination number": {"bar": "missed, with an error in a change of 13% (15% among films), against a bar of 10% and 69% for predicting no change", "least_change_taken_as_resolved": "17%"}}}, "atoms_in_the_cell": {"In": 20, "O": 64, "Sn": 17}, "density_g_per_cm3": 6.641, "youngs_modulus_gpa": 111.468, "mean_coordination": 5.784, "mean_bond_length_angstrom": 2.118, "formation_energy_ev_per_atom": -1.759, "bulk_modulus_gpa": 100.571, "shear_modulus_gpa": 42.375, "failures": [], "structure_from_the_learned_potential": {"cubic_cell_side_angstrom": 11.038, "positions_angstrom": {"In": [[6.299, 7.849, 5.848], [0.221, 0.71, 5.578], [10.306, 4.145, 6.621], [5.318, 6.181, 0.297], [6.058, 9.369, 2.33], [1.465, 3.661, 3.645], [3.013, 2.171, 6.176], [9.319, 4.058, 2.826], [3.504, 9.762, 4.921], [6.721, 4.205, 5.704], [8.963, 6.444, 0.193], [3.206, 0.87, 2.628], [8.739, 9.207, 8.071], [0.97, 1.929, 9.073], [8.693, 9.724, 4.733], [5.095, 0.435, 7.751], [10.968, 6.612, 3.692], [7.273, 0.115, 10.256], [3.744, 6.63, 3.556], [9.509, 1.01, 1.914]], "O": [[4.043, 2.391, 7.939], [5.003, 0.024, 3.353], [9.698, 4.376, 0.339], [7.226, 8.33, 3.971], [7.609, 3.862, 9.298], [3.545, 6.487, 1.443], [6.29, 7.406, 7.955], [8.32, 2.276, 3.089], [10.842, 2.024, 10.858], [4.4, 8.52, 6.424], [5.667, 2.794, 4.43], [10.886, 8.833, 8.514], [11.012, 2.809, 2.304], [1.631, 3.8, 6.063], [6.965, 10.628, 8.119], [7.882, 4.843, 4.092], [7.117, 6.237, 10.327], [5.45, 2.144, 1.738], [8.853, 9.647, 10.128], [9.634, 10.63, 6.598], [3.39, 4.582, 4.023], [1.083, 7.793, 2.415], [4.332, 7.725, 10.13], [2.139, 7.884, 8.157], [10.752, 4.703, 4.398], [1.993, 1.716, 4.347], [1.957, 6.792, 4.731], [6.583, 7.501, 1.536], [8.223, 1.586, 0.336], [4.499, 8.498, 3.583], [9.325, 6.618, 9.049], [1.525, 9.884, 5.879], [9.104, 6.24, 2.304], [3.032, 2.902, 1.959], [5.907, 4.867, 7.531], [9.772, 2.237, 5.968], [3.642, 10.132, 8.695], [3.292, 0.482, 0.508], [8.895, 1.217, 8.809], [5.54, 1.476, 9.795], [8.428, 5.051, 6.743], [1.482, 1.058, 7.273], [7.38, 0.32, 5.228], [0.302, 5.997, 7.088], [10.367, 0.075, 3.797], [1.085, 5.201, 1.858], [2.283, 10.191, 3.196], [5.68, 10.017, 0.277], [2.237, 2.956, 10.419], [1.018, 10.871, 9.519], [1.996, 8.868, 0.026], [6.654, 2.309, 7.062], [1.329, 5.686, 10.197], [10.636, 3.51, 8.65], [7.716, 10.72, 2.571], [8.261, 8.312, 6.344], [4.868, 4.093, 10.423], [5.854, 5.107, 2.102], [5.691, 6.132, 4.718], [4.123, 0.408, 5.961], [10.795, 7.603, 10.989], [10.27, 8.486, 4.112], [10.734, 10.41, 1.295], [3.584, 5.71, 7.581]], "Sn": [[7.132, 6.431, 3.153], [0.687, 3.749, 0.512], [0.308, 6.856, 8.884], [8.283, 1.124, 6.908], [4.773, 3.674, 2.863], [1.675, 9.884, 7.858], [10.869, 9.607, 10.527], [4.103, 2.33, 0.084], [4.218, 7.504, 8.157], [5.719, 3.285, 8.711], [0.44, 9.605, 2.985], [9.145, 2.821, 9.999], [7.553, 5.797, 8.397], [1.725, 6.924, 0.742], [3.799, 9.709, 10.68], [2.129, 5.704, 6.347], [6.674, 1.198, 3.504]]}}, "structure_relaxed_by_dft": {"cubic_cell_side_angstrom": 11.011, "positions_angstrom": {"In": [[6.285, 7.803, 5.848], [0.219, 0.713, 5.562], [10.285, 4.139, 6.593], [5.301, 6.164, 0.294], [6.045, 9.345, 2.31], [1.452, 3.656, 3.636], [3.033, 2.164, 6.136], [9.291, 4.058, 2.783], [3.493, 9.725, 4.887], [6.719, 4.18, 5.682], [8.911, 6.484, 0.215], [3.176, 0.876, 2.611], [8.715, 9.133, 8.071], [1.0, 1.947, 9.032], [8.667, 9.69, 4.737], [5.099, 0.421, 7.726], [10.936, 6.592, 3.703], [7.267, 0.11, 10.245], [3.721, 6.609, 3.561], [9.489, 1.009, 1.924]], "O": [[4.026, 2.383, 7.918], [4.979, 0.033, 3.317], [9.667, 4.396, 0.34], [7.189, 8.32, 3.963], [7.599, 3.846, 9.24], [3.532, 6.434, 1.445], [6.265, 7.405, 7.962], [8.296, 2.279, 3.1], [10.835, 2.028, 10.816], [4.36, 8.445, 6.37], [5.628, 2.78, 4.426], [10.865, 8.821, 8.486], [10.986, 2.796, 2.286], [1.628, 3.78, 6.068], [6.964, 10.575, 8.1], [7.862, 4.825, 4.072], [7.094, 6.195, 10.302], [5.465, 2.161, 1.716], [8.84, 9.622, 10.125], [9.615, 10.586, 6.594], [3.38, 4.556, 4.029], [1.1, 7.771, 2.44], [4.312, 7.707, 10.124], [2.127, 7.868, 8.158], [10.711, 4.678, 4.392], [1.984, 1.714, 4.328], [1.95, 6.764, 4.748], [6.611, 7.483, 1.509], [8.212, 1.597, 0.347], [4.451, 8.482, 3.503], [9.28, 6.666, 9.015], [1.516, 9.842, 5.843], [9.096, 6.252, 2.317], [3.026, 2.91, 1.937], [5.885, 4.868, 7.493], [9.741, 2.226, 5.967], [3.653, 10.079, 8.66], [3.282, 0.488, 0.496], [8.864, 1.219, 8.801], [5.542, 1.47, 9.768], [8.413, 5.051, 6.718], [1.494, 1.056, 7.238], [7.357, 0.315, 5.209], [0.306, 5.985, 7.076], [10.328, 0.079, 3.79], [1.073, 5.194, 1.875], [2.262, 10.176, 3.18], [5.671, 9.984, 0.263], [2.254, 2.972, 10.381], [1.041, 10.857, 9.492], [1.986, 8.852, 0.049], [6.636, 2.295, 7.033], [1.3, 5.661, 10.192], [10.613, 3.518, 8.624], [7.698, 10.694, 2.534], [8.249, 8.254, 6.33], [4.87, 4.094, 10.39], [5.855, 5.096, 2.091], [5.666, 6.112, 4.701], [4.116, 0.382, 5.944], [10.763, 7.596, 10.982], [10.232, 8.459, 4.112], [10.704, 10.378, 1.299], [3.554, 5.679, 7.652]], "Sn": [[7.117, 6.423, 3.148], [0.692, 3.76, 0.499], [0.299, 6.842, 8.869], [8.267, 1.105, 6.9], [4.763, 3.673, 2.853], [1.665, 9.862, 7.821], [10.861, 9.598, 10.501], [4.106, 2.331, 0.077], [4.197, 7.501, 8.15], [5.703, 3.282, 8.675], [0.43, 9.578, 2.989], [9.127, 2.825, 9.98], [7.534, 5.786, 8.373], [1.717, 6.91, 0.755], [3.782, 9.689, 10.654], [2.143, 5.676, 6.364], [6.653, 1.195, 3.482]]}}, "run_times": ["melt and quench on the learned potential PET-MAD-S 1.6, 6 runs (101 atoms): 7,774 to 11,897 s each on 4 vCPUs (Intel Xeon).", "r²SCAN+rVV10 relaxation in VASP, 6 runs (101 atoms): 590 to 2,194 s each on 16 vCPUs (Intel Xeon).", "r²SCAN response to a field in VASP, 4 runs (101 atoms): 1,513 to 2,432 s each on 16 vCPUs (AMD EPYC, Intel Xeon).", "r²SCAN+rVV10 force constants in VASP, 4 runs (101 atoms): 945 to 1,874 s each on 16 vCPUs (AMD EPYC, Intel Xeon).", "r²SCAN+rVV10 elastic constants in VASP, 6 runs (101 atoms): 1,116 to 2,085 s each on 16 vCPUs (AMD EPYC, Intel Xeon).", "HSE06 levels in VASP, 4 runs (101 atoms): 258 to 405 s each on 16 vCPUs (AMD EPYC, Intel Xeon).", "r²SCAN optical spectrum in VASP, 4 runs (101 atoms): 1,442 to 2,340 s each on 16 vCPUs (AMD EPYC, Intel Xeon)."]}